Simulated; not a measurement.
{"formula": "Ag6Zn3F14", "space_group": "P3", "property": "Bader charges", "method": {"name": "r²SCAN, with Bader's analysis of the density", "program": "our DFT code", "known_error": "In our tests on over 100 crystals, our DFT code's and VASP's mean charges of an element differed by 0.01 e in the median, and by about 0.3 e at most, in perchlorates, where our DFT code's match a calculation with all the electrons."}, "notes": ["A Bader charge is not an oxidation state: in a salt it's usually smaller, and in an alloy it also counts how the atoms share the space.", "Our own script averages the atoms' charges, and gives any maximum of the density on a bond between two like atoms of a non-metal or metalloid to those atoms.", "The remaining notes are on the crystal's structure and ground state.", "r²SCAN can choose the wrong magnetic order, or give one to a crystal that really has none."], "caution": "The crystal's structure or ground state is in some doubt; see the notes after the results.", "structure": {"cell": {"a": 8.191, "c": 5.276}, "sites": [["Ag", "3d", 0.028, 0.4634, 0], ["Ag", "3d", 0.3033, 0.2124, 0.4472], ["Zn", "1a", 0, 0, 0.9923], ["Zn", "1b", "1/3", "2/3", 0.543], ["Zn", "1c", "2/3", "1/3", 0.7037], ["F", "1a", 0, 0, 0.6382], ["F", "1b", "1/3", "2/3", 0.1806], ["F", "3d", 0.0836, 0.2327, 0.1765], ["F", "3d", 0.1838, 0.7577, 0.6972], ["F", "3d", 0.4378, 0.2513, 0.9289], ["F", "3d", 0.5152, 0.1071, 0.4732]], "relaxed_in": "r²SCAN", "starting_structure": "a calculated one from the Alexandria database"}, "values": {"mean_charges_e": {"Ag": 0.98, "Zn": 1.47, "F": -0.73}, "mean_basin_volumes_Å3": {"Ag": 16.6, "Zn": 9.6, "F": 12.7}}, "ground_state": {"method": "r²SCAN", "program": "our DFT code", "energy_above_hull_meV_per_atom": 74, "magnetic_order": "ferrimagnetic", "kind_of_order_is_decided_in_this_method": false}, "notes_on_the_results": {"notes": ["The remaining notes are on the crystal's structure and ground state.", "The magnetic order is undecided, since the lowest states are too close to rank with confidence.", "In r²SCAN, a gap as narrow as this crystal's is often half the real one, or less."]}, "run_times": {"this_property": ["Our DFT code, r²SCAN single point with Bader charges (23 atoms, 162 k-points, spin-polarised): 68 s on 16 vCPUs (AMD EPYC)."]}}